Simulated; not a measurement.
{"what": "The least recoil energy that knocks OH off a surface, as in sputtering and in the ion step of plasma atomic layer etching", "surface": "hydroxylated monoclinic HfO₂(001), with 7.6 bridging OH per nm²", "kick": "It's given to the group OH, led by its O, along the outward normal. All its atoms get the same velocity, whereas a real collision usually hits one. Of a recoil of the O alone, only 94% would be the motion of the group as a whole, so its threshold could be quite different.", "series": "Other records change the material, its ending, the modifier, its coverage, the kicked atoms or the angle.", "method": "Born–Oppenheimer molecular dynamics in plane-wave PAW DFT, with r²SCAN in VASP, a cutoff of 400 eV and no dipole correction. It has Γ alone, Gaussian smearing of 0.08 eV, whose free energy it follows, and the PAW files H, Hf_pv and O.", "search": "The kicked atoms are given one common velocity, and the rest start still, at 0 K. Velocity Verlet moves them on VASP's forces, with no thermostat and a time step that keeps each move under about 0.1 Å. As bonds stretch, the electrons are solved again from spin-polarised starts, and a lower state is taken. A trial near the threshold then goes back to about where that state became the lower. The energy that it still gains is added to the outward motion of the kicked atoms and their ligands. A trial ends once the leading atom has turned back, or has come clear, with whatever it carries, by 2.5 Å more than the covalent radii's sum and at least 4 Å, or by 0.8 Å less once it's over the whole slab and pulled by under 0.2 eV/Å. One that does neither in 1.6 ps or 700 steps, or that nears the slab's next image, counts as not leaving. One that is clear counts as leaving if it has energy to spare. That is its kinetic energy along the normal, less the binding that remains and the numerical drift of the total energy, of which a hot molecule, or one with atoms that weren't kicked, is charged only its rise's share. The binding comes from the slab and the fragment calculated apart, each neutral and as it stands. Kicks are tried until one that takes it off and one that doesn't lie within 6%. That assumes that a stronger kick never does less, which can fail where the atom runs into others or can take them with it. Where that seemed likely, a weaker kick was tried too.", "limits": "This is one site and one direction, and counts only the first flight. What leaves is taken to be neutral, and the electrons stay in their lowest state that was found. Their total spin is free to change, which a real flight may be too quick for, and would then cost more. There are no vibrations, which would spread the threshold, and no spin–orbit coupling, which would lower it for a heavy open-shell atom. It isn't the ion energy at which sputtering begins, since an ion passes on only part of its energy, and that has to be turned outwards.", "check_against_measurements": "Three thresholds in r²SCAN were checked against electron-beam damage. A threshold's largest part is the energy to free an atom, which was checked by 24 elements' cohesive energies, without zero-point or spin–orbit terms. In r²SCAN those are a mean of 0.36 eV (6%) off, and the differences between elements 0.51 eV (25%), of which 94% have the right sign. The three thresholds meet the marks that were set beforehand, and those differences miss theirs, of 20%. Neither check has a surface of this sort, so it's unchecked.", "slab": "Hf₃₂H₁₆O₇₂, over 106 Å². The slab was cut from the bulk crystal, with 4 trilayers, of which the lowest is held. Water was split on it, at places that were sought with the learned potential PET-MAD and ranked in r²SCAN+rVV10. Its back has the same ending, which is held too. Its lattice is r²SCAN+rVV10's, from our DFT code. Its free atoms were relaxed in r²SCAN in VASP, to a largest force of 0.03 eV/Å.", "threshold_in_r²SCAN": {"eV": 7.63, "between_eV": [7.537, 7.952], "found": "where the spare energy vanishes, by interpolation", "the_O_leaves_just_above_it_as": "OH", "ratio_to_the_frozen_removal_energy": 1.25}, "the_kicked_atoms": {"about": "In r²SCAN, before the kick. Bonds are judged by distance, up to 1.25 times the covalent radii's sum, but none is counted between a compound's cations, and only one for an H on a non-metal. Bader's charges scatter by about 0.1 e between like atoms.", "kicked_mass_Da": 17.0, "depth_of_the_O_under_the_highest_atom_Å": 0.51, "bonds_to_the_rest_Å": {"O–Hf": [2.12, 2.19]}, "bonds_within_the_group_Å": {"O–H": [0.96]}, "Bader_charges_e": {"the_kicked_O": -1.33, "the_whole_group": -0.67, "mean_of_the_atoms_that_hold_it": {"Hf": 2.61}}, "the_slab's_gap_on_these_k_points_eV": 4.88}, "frozen_removal_energy": {"about": "The energy to take the kicked atoms far away with every atom frozen, theirs and the slab's, as single points on the r²SCAN structure. The slab and the free atoms are each neutral, and each the lowest that a few starting spins led to. The other methods start from r²SCAN's electronic states, and only rVV10 has long-range dispersion. Nothing relaxes, so it's more than a desorption energy.", "eV": {"r²SCAN": 6.11, "r²SCAN+rVV10": 6.23, "PBEsol": 6.39, "RPBE": 5.45, "HSE06": 5.96}, "the_methods": "agree that it costs energy", "spread_eV": 0.94, "spread_%_of_r²SCAN's": 15.3, "moments_in_r²SCAN_μB": {"free OH": 1, "the slab that is left": 1.0}}, "trials_in_r²SCAN": [{"kick_eV": 7.537, "outcome": "OH comes clear, but would fall back", "after_fs": 71, "steps_calculated": 55, "highest_rise_of_the_group's_centre_Å": 3.87, "kinetic_energy_along_the_normal_eV": 1.07, "binding_that_remains_eV": 1.06, "spare_eV": -0.11, "gained_by_changes_of_spin_state_eV": 0.01, "drift_of_the_total_energy_%_of_the_kick": 1.6}, {"kick_eV": 7.952, "outcome": "OH leaves", "after_fs": 66, "steps_calculated": 52, "highest_rise_of_the_group's_centre_Å": 3.9, "kinetic_energy_along_the_normal_eV": 1.5, "binding_that_remains_eV": 0.98, "spare_eV": 0.4, "gained_by_changes_of_spin_state_eV": 0.02, "drift_of_the_total_energy_%_of_the_kick": 1.5}, {"kick_eV": 8.86, "outcome": "OH leaves", "after_fs": 56, "steps_calculated": 47, "highest_rise_of_the_group's_centre_Å": 3.88, "kinetic_energy_along_the_normal_eV": 2.46, "binding_that_remains_eV": 0.91, "spare_eV": 1.43, "gained_by_changes_of_spin_state_eV": 0.03, "drift_of_the_total_energy_%_of_the_kick": 1.3}], "the_slowest_flight_that_left": {"about": "In r²SCAN, after the kick of 7.952 eV. The rise, the kinetic energy and the pull are along the normal, for the centre of mass of the kicked atoms with any ligands that hung on them, less any that have broken away. Their moment is that within the PAW spheres, which hold only part of it.", "columns": ["fs", "rise_Å", "kinetic_energy_eV", "the_cell's_potential_energy_eV", "pull_back_eV_per_Å", "moment_μB"], "rows": [[5.79, 0.54, 6.92, 1.05, 3.07, 0.0], [12.15, 1.06, 5.26, 2.58, 2.93, 0.0], [19.34, 1.58, 3.93, 3.72, 2.2, 0.0], [26.09, 2.0, 3.11, 4.47, 1.66, 0.0], [35.02, 2.5, 2.42, 5.15, 1.22, 0.0], [45.38, 3.01, 1.95, 5.53, 0.76, 0.3], [56.94, 3.53, 1.64, 5.76, 0.48, 0.36]], "hardest_pull_eV_per_Å": 3.24, "at_a_rise_of_Å": 0.8, "as_OH_comes_clear": {"angle_from_the_normal_deg": 16, "kinetic_energy_of_its_sideways_motion_eV": 0.13, "kinetic_energy_of_its_rotation_and_vibration_eV": 0.06, "kinetic_energy_of_the_slab_eV": 0.52, "largest_move_of_an_atom_of_the_slab_Å": 0.48}}, "tests_of_the_method": {"The frozen removal energy in r²SCAN on a shifted 2×2 mesh": {"eV": 6.12, "difference_eV": 0.01, "difference_%": 0.1}}, "structure": {"about": "In Å, with atoms counted from 0.", "cell": [[10.179, 0.0, 0.0], [0.0, 10.368, 0.0], [0.0, 0.0, 25.5]], "symbols": ["H", "H", "H", "H", "O", "O", "O", "O", "H", "H", "H", "H", "O", "O", "O", "O", "O", "O", "O", "O", "Hf", "Hf", "Hf", "Hf", "Hf", "Hf", "Hf", "Hf", "O", "O", "O", "O", "O", "O", "O", "O", "O", "O", "O", "O", "O", "O", "O", "O", "Hf", "Hf", "Hf", "Hf", "Hf", "Hf", "Hf", "Hf", "O", "O", "O", "O", "O", "O", "O", "O", "O", "O", "O", "O", "O", "O", "O", "O", "Hf", "Hf", "Hf", "Hf", "Hf", "Hf", "Hf", "Hf", "O", "O", "O", "O", "O", "O", "O", "O", "O", "O", "O", "O", "O", "O", "O", "O", "Hf", "Hf", "Hf", "Hf", "Hf", "Hf", "Hf", "Hf", "O", "O", "O", "O", "O", "O", "O", "O", "H", "H", "H", "H", "O", "O", "O", "O", "H", "H", "H", "H"], "positions": [[8.379, 7.145, 2.0], [3.289, 7.146, 2.0], [3.292, 1.962, 2.0], [8.381, 1.962, 2.001], [8.919, 6.507, 2.472], [3.829, 6.508, 2.472], [8.92, 1.324, 2.473], [3.831, 1.323, 2.473], [0.564, 5.377, 2.64], [0.565, 0.193, 2.641], [5.654, 0.192, 2.641], [5.653, 5.374, 2.643], [9.429, 9.07, 2.774], [4.34, 9.07, 2.774], [9.429, 3.885, 2.775], [4.339, 3.886, 2.775], [1.187, 5.975, 3.099], [6.277, 0.791, 3.099], [1.188, 0.791, 3.1], [6.276, 5.973, 3.1], [2.993, 4.966, 3.691], [8.083, 4.966, 3.691], [2.994, 10.15, 3.691], [8.083, 10.15, 3.691], [10.158, 7.59, 3.924], [5.069, 7.59, 3.924], [10.158, 2.406, 3.924], [5.069, 2.406, 3.925], [1.733, 8.621, 4.218], [6.823, 8.621, 4.218], [6.823, 3.437, 4.218], [1.733, 3.438, 4.218], [3.592, 6.409, 5.028], [8.681, 6.409, 5.028], [3.591, 1.225, 5.029], [8.681, 1.225, 5.029], [4.026, 9.074, 5.309], [9.116, 3.89, 5.309], [4.026, 3.89, 5.309], [9.116, 9.074, 5.309], [0.815, 6.826, 5.827], [5.904, 6.826, 5.827], [5.904, 1.642, 5.827], [0.815, 1.642, 5.828], [7.548, 7.955, 6.194], [2.459, 7.954, 6.194], [7.548, 2.77, 6.194], [2.459, 2.77, 6.194], [4.701, 5.403, 6.651], [9.79, 5.403, 6.651], [4.7, 0.219, 6.651], [9.79, 0.219, 6.651], [6.382, 4.253, 6.943], [1.293, 9.437, 6.943], [6.382, 9.437, 6.943], [1.293, 4.253, 6.943], [8.223, 6.512, 7.585], [3.134, 6.512, 7.585], [8.224, 1.328, 7.585], [3.134, 1.328, 7.585], [3.617, 9.024, 7.871], [8.707, 9.024, 7.871], [8.707, 3.84, 7.871], [3.617, 3.84, 7.871], [0.367, 6.095, 8.516], [5.456, 0.91, 8.517], [5.456, 6.094, 8.517], [0.367, 0.91, 8.517], [2.053, 10.131, 8.806], [2.053, 4.946, 8.806], [7.142, 10.131, 8.806], [7.142, 4.946, 8.806], [9.38, 7.584, 9.263], [4.291, 7.584, 9.263], [9.38, 2.4, 9.263], [4.291, 2.4, 9.263], [0.856, 8.698, 9.617], [5.945, 8.698, 9.617], [5.945, 3.514, 9.617], [0.856, 3.514, 9.617], [2.722, 6.46, 10.153], [7.811, 6.46, 10.153], [2.722, 1.275, 10.153], [7.811, 1.275, 10.153], [8.258, 9.127, 10.425], [3.169, 9.127, 10.425], [8.258, 3.943, 10.425], [3.169, 3.943, 10.425], [10.099, 6.933, 11.251], [5.009, 6.933, 11.251], [10.099, 1.749, 11.251], [5.009, 1.749, 11.251], [6.767, 7.945, 11.524], [1.678, 7.945, 11.524], [6.767, 2.761, 11.524], [1.678, 2.761, 11.524], [8.839, 0.214, 11.77], [3.749, 0.214, 11.77], [3.749, 5.398, 11.77], [8.839, 5.398, 11.77], [5.569, 4.395, 12.318], [0.479, 9.579, 12.319], [5.569, 9.579, 12.318], [0.479, 4.395, 12.318], [7.502, 6.488, 12.692], [2.413, 6.488, 12.692], [2.413, 1.304, 12.692], [7.502, 1.303, 12.692], [6.196, 4.999, 12.774], [6.195, 10.182, 12.775], [1.105, 10.181, 12.776], [1.106, 4.998, 12.775], [8.004, 9.042, 12.964], [2.915, 9.042, 12.964], [2.915, 3.858, 12.964], [8.004, 3.857, 12.964], [3.428, 8.402, 13.47], [8.517, 8.402, 13.469], [8.518, 3.218, 13.469], [3.428, 3.218, 13.47]], "held_atoms": [0, 1, 2, 3, 4, 5, 6, 7, 8, 9, 10, 11, 12, 13, 14, 15, 16, 17, 18, 19, 20, 21, 22, 23, 24, 25, 26, 27, 28, 29, 30, 31, 32, 33, 34, 35], "kicked_atoms": [112, 117], "direction_of_the_kick": [0, 0, 1], "moves_of_over_0.2_Å_by_the_end_of_the_trial_at_7.952_eV": {"O 84": [0.06, -0.11, 0.34], "O 102": [0.17, -0.12, 0.24], "O 104": [0.16, 0.19, 0.08], "H 108": [-0.02, -0.16, 0.15], "H 109": [0.06, -0.21, 0.43], "H 110": [-0.09, -0.28, 0.26], "O 112": [-0.15, 0.58, 3.91], "H 116": [-0.21, 0.14, 0.26], "H 117": [-0.84, 0.3, 3.64], "H 118": [-0.28, 0.22, 0.28]}}, "run_times": ["r²SCAN relaxation in VASP (120 atoms): 530 s on 32 vCPUs (AMD EPYC).", "single point in VASP (r²SCAN), 7 runs (118 to 120 atoms): 121 to 1,035 s each on 32 vCPUs (AMD EPYC, Intel Xeon).", "single points of a free atom or molecule in VASP, in several spin states (r²SCAN), 4 runs (2 atoms): 21 to 70 s each on 16 vCPUs (AMD EPYC).", "a leg of a r²SCAN trajectory in VASP, 5 runs (120 atoms): 1,960 to 4,986 s each on 32 vCPUs (AMD EPYC, Intel Xeon).", "single points in VASP (r²SCAN, r²SCAN+rVV10, PBEsol, RPBE), 2 runs (118 to 120 atoms): 292 to 728 s each on 32 vCPUs (AMD EPYC, Intel Xeon).", "single points of a free atom or molecule in VASP, in several spin states (r²SCAN, r²SCAN+rVV10, PBEsol, RPBE) (2 atoms): 66 s on 16 vCPUs (AMD EPYC).", "r²SCAN single point in VASP, with Bader's charges by critic2 (120 atoms): 153 s on 32 vCPUs (AMD EPYC).", "single points in VASP (r²SCAN, HSE06), 2 runs (118 to 120 atoms): 839 to 1,772 s each on 32 vCPUs (AMD EPYC).", "single points of a free atom or molecule in VASP, in several spin states (r²SCAN, HSE06) (2 atoms): 66 s on 16 vCPUs (AMD EPYC)."]}